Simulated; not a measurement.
{"formula": "Sr2NiAg", "space_group": "Amm2", "property": "orbital make-up of the electronic states", "method": {"name": "r²SCAN, with Löwdin's projections of the states", "program": "our DFT code", "known_error": "In our tests on 61 crystals, our DFT code and VASP agreed within 0.05 eV on a centre and 1 point on a share nine times in ten, but another choice of orbitals often changes a share by 10 to 60% of itself, and typically moves a centre by 0.1 eV, or by 0.3 for an early metal's d and 0.7 for a metal's p."}, "notes": ["Our DFT code projects the states on free atoms' orbitals, made orthogonal by Löwdin's method, and our own script averages over energy, so counts and shares are approximate.", "A shell's centre is the mean energy of the middle 80% of its filled states, over all its element's atoms, and its marks are the means around their 10% and 90% points. Its count includes its share of the bonds, so a formally empty shell has one too.", "Energies are from the Fermi level, and states are counted down to −12 eV. A shell may have gaps between its marks, so its centre is a mean and needn't be a level. Weight in a distant band can pull a mark far out, and the centre too.", "Densities of states are of both spins, and are converged to about 5%, except beside narrow peaks and in dips. Those at the Fermi level are averaged over about 0.1 eV, so beside a steep edge they take in its tail.", "The rest of the states lies in shells that aren't named, such as most elements' outer s, or in no orbital, as between the atoms. Most metals' empty p shells aren't projected on, so their neighbours' counts and shares take in part of that weight.", "The empty d shell of Sr is projected on for the shares, and not for the counts.", "The d shell of Sr is wide enough to take in part of the neighbours' states, so its weight at the Fermi level can be too high."], "structure": {"cell": {"a": 4.478, "b": 4.423, "c": 11.524}, "sites": [["Sr", "2a", 0, 0, 0], ["Sr", "2b", 0.5, 0, 0.2807], ["Ni", "2a", 0, 0, 0.6981], ["Ag", "2b", 0.5, 0, 0.5814]], "relaxed_in": "r²SCAN", "starting_structure": "a calculated one from the Alexandria database"}, "values": {"filled_shells": {"Ni 3d": {"electrons_per_atom": 9.2, "centre_eV": -1.0, "lower_mark_eV": -1.4, "upper_mark_eV": -0.7}, "Ag 4d": {"electrons_per_atom": 9.9, "centre_eV": -5.16, "lower_mark_eV": -5.3, "upper_mark_eV": -5.0}}, "states_at_the_fermi_level_per_eV_per_atom": 0.52, "mean_states_per_eV_per_atom_in_ranges_from_the_fermi_level": {"−1.5 to 0 eV": 1.83, "−0.3 to 0 eV": 0.53, "0 to 0.3 eV": 0.51, "0 to 1.5 eV": 0.75}, "shares_at_the_fermi_level_percent": {"Sr 4d": 40, "Ni 3d": 23, "Ag 4d": 2, "the rest": 36}, "states_at_the_fermi_level_per_eV_per_atom_of_its_element": {"Sr 4d": 0.41, "Ni 3d": 0.47, "Ag 4d": 0.031}}, "ground_state": {"method": "r²SCAN", "program": "our DFT code", "energy_above_hull_meV_per_atom": 110, "magnetic_order": "none"}, "notes_on_the_results": {"notes": ["Within 1.5 eV of the Fermi level the density of states, per eV and atom and averaged over about 0.1 eV, is highest (4.69) at −1.00 eV. It stays above half of that from −1.23 to −0.78 eV. Within 1.5 eV of the Fermi level it is lowest (0.30) at the lower end of that range."]}, "run_times": {"this_property": ["Our DFT code, r²SCAN single point with density of states, 2 runs (4 atoms, 648 k-points, 3,840-point k-mesh for the density of states): 51 to 53 s each on 16 vCPUs (Intel Xeon).", "Of these, the runs added for the analysis of the shells (methods run: r²SCAN) used 14 vCPU-minutes.", "Of these, the runs added for the analysis of the Fermi level (methods run: r²SCAN) used 14 vCPU-minutes.", "A calculation may also rest on runs that weren't added for it."]}}